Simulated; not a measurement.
{"property": "binding of a point defect to a dislocation", "host": "InP", "host_structure": "zinc-blende", "dislocation": "perfect screw dislocation", "burgers_vector": "1/2⟨110⟩, 4.18 Å long", "line": "⟨110⟩", "form": "glide set, reconstructed with a double period, which in r²SCAN lies 0.01 eV/Å above the lowest form found", "defect": "Bi in place of P", "series": ["Substitutes for P, and its vacancy, at the perfect screw dislocation (glide set) in InP, by defect", "Bi in place of P at the dislocations of InP, by dislocation"], "definition": "The defect's energy in the perfect crystal less that at its best place found at the core, each over the same cell without it, so that a positive value means attraction. The defect is defined by the atoms added and removed, and may take any shape. The main value has the Fermi level at the middle of each method's own gap, and on each side the charge that HSE06 makes stable there, among those found. The cores' own bands keep their filling.", "cell": "A periodic cell of 576 atoms, 16.7 Å long along the line, has two straight dislocations of opposite sign. Each lies 20 Å from the nearest other, and the cell was strained to cancel its mean stress, except along the line. They were begun undissociated, and the cell is too small for widely split partials. One dislocation takes the defect.", "method": "Plane-wave PAW DFT in our DFT code, at 0 K, with no vibrations or spin–orbit coupling. Every run has a cutoff of 330 eV (the middle of its fade, and below the program's default for many elements) and Gaussian smearing of 0.01 eV. r²SCAN relaxed the structures, at its own lattice. The values in HSE06 and a dielectric-dependent r²SCAN hybrid (10.3% exact exchange, which is 1/ε∞ in r²SCAN) are single points on those. Each supercell's energy follows our DFT code's search for lower electronic states, magnetic ones included. The reference is a perfect supercell of 576 atoms with the same length along the line. Forces are under 0.02 eV/Å, at the k-point (¼, ¼, ¼). Charged cells have Kumagai and Oba's correction, with r²SCAN's static permittivity (a mean of 12.7), and the two cells are aligned by the potential at the atoms farthest from the cores. A charge counts only where our own test finds its carriers bound to the defect, and not spread through the cell or along a core. A carrier that only a hybrid's own relaxation would trap is missed.", "search": "At the core the learned potential PET-MAD made 62 relaxations, from unlike sites and from random leaps. At each charge of the main search another learned potential relaxed 41 starts. DFT relaxed 19 structures: the lowest of those and some sites picked for their strain or bonding, and at other charges its own lowest and some with a bond opened. The perfect crystal was searched likewise, with 3 in DFT.", "known_errors": "This kind of calculation missed its small check against measurements. In Si, r²SCAN binds neutral O 44% and neutral B 90% more strongly than measured, and neutral Au 53% more weakly, though measurements average over sites. A weaker check of sites, mostly against images of nitride alloys, passed with 9 of 10: in eight cases in GaN, AlN and diamond (four from one experiment) r²SCAN puts the solute on the observed side of the core, as its size alone would, and in GaN it picks the dislocation that gathers more Al, but not the one that gathers more Mg. Binding energies in other hosts, and the charge levels, are unchecked. In 15 repeats, a cell with 1.8 times the atoms changed r²SCAN's binding by 0.025 eV (3%) on average, and by up to 0.08 eV (20%) for a charged dopant in GaAs. In 5, a longer line changed it by 0.016 eV (1%) on average. In 29 random cases, two searches from different seeds, one twice as wide and neither with exchanges of atoms, gave main values within 0.05 eV in 25. For a vacancy and an interstitial in SiC they differed by 0.6 and 0.7 eV (19 and 66%). In 6 cases the energy at some charge differed by over 0.1 eV, so the other charges and the levels are less sure. On 67 bindings in 14 semiconductors, r²SCAN in VASP differed by 0.024 eV (2%) on average, and at most by 0.18 eV (43%), for Cu in InP. That leaves out five in which VASP ended in another spin state, and those in which it gave no value. In 58 tests of r²SCAN, PBEsol and RPBE on small cells, these settings gave forces within 0.5% of those at 600 eV with the default cores.", "charge": {"at_the_core": 0, "in_the_perfect_crystal": 0}, "binding_energy_eV": {"r²SCAN": 0.42, "HSE06": 0.42, "dielectric-dependent r²SCAN hybrid": 0.43}, "agreement": "All find attraction. They span 0.01 eV, or 2% of their mean size.", "by_charge": {"+2": {"r²SCAN at the core": "4 In at 2.83–2.88 Å, 0.0 μB, but not stable while the clean core is neutral, so the core itself may hold these carriers", "r²SCAN in the perfect crystal": "leaves holes in a band"}, "+1": {"r²SCAN at the core": "1 P + 3 In at 2.67–2.90 Å, 1.0 μB, but not stable while the clean core is neutral, so the core itself may hold these carriers", "r²SCAN in the perfect crystal": "not calculated"}, "0": {"r²SCAN at the core": "1 P + 3 In at 2.66–2.90 Å, 0.0 μB", "r²SCAN in the perfect crystal": "4 In at 2.80 Å, 0.0 μB", "binding_eV": {"r²SCAN": 0.42, "HSE06": 0.42}}, "−2": {"r²SCAN at the core": "changes the other dislocation's bonds, probably by passing carriers to it", "r²SCAN in the perfect crystal": "leaves electrons in a band"}}, "charge_levels": {"about": "Transitions between the charges that count, in eV above the perfect crystal's valence edge, so with no shallow, hydrogen-like ones. HSE06 has only the charges that r²SCAN makes stable, or nearly so, in or near its gap, at the core or in the crystal. The core's are given only within the window in which the clean core stays neutral, as judged by the clean array's bands and by opening a bond to trap two carriers.", "r²SCAN": {"crystal's_gap": 1.03, "in_the_perfect_crystal": "none found", "window": [0.25, 0.93], "at_the_core": "none found", "binding_eV_with_the_Fermi_level_at_the_window's_ends": [0.45, 0.42]}, "HSE06": {"crystal's_gap": 1.36, "in_the_perfect_crystal": "none found", "window": [0.55, 1.25], "at_the_core": "none found", "binding_eV_with_the_Fermi_level_at_the_window's_ends": [0.46, 0.42]}}, "by_place": {"about": "r²SCAN's binding at each unlike place that it relaxed, with the charge 0 there and in the perfect crystal.", "columns": ["x from the core's middle (Å)", "y", "the clean site's volume (% over the crystal's)", "nearest atoms", "binding (eV)"], "rows": [[0.3, -0.2, -3.9, "1 P + 3 In at 2.66–2.90 Å", 0.42], [0.3, -0.2, -4.1, "1 P + 3 In at 2.66–2.91 Å", 0.42], [2.4, 3.1, 2.4, "4 In at 2.78–2.93 Å", 0.36], [3.6, -0.2, 2.3, "4 In at 2.82–2.85 Å", 0.35], [-1.2, 3.2, 3.9, "4 In at 2.80–2.88 Å", 0.26], [-10.6, -10.3, 0.0, "4 In at 2.80–2.81 Å", 0.01, "between the dislocations"], [3.6, -0.2, 2.3, "4 In + 1 P at 2.81–3.29 Å", -0.11], [4.1, -0.2, -4.2, "4 In at 2.77–2.82 Å", -0.19]]}, "structures_in_r²SCAN": {"about": "Of the main states. Atoms are given in Å from the guest, with z along the line, and at the core y normal to {111}. The crystal's nearest neighbours are 2.56 Å apart. A Löwdin charge depends on its basis, and suits only a comparison of the two places.", "clean_core": {"period_ang": 8.35, "in_8.35_ang_of_line": {"rings_of_3_4_5_or_7_atoms": {"5": 4, "7": 8}, "atoms_without_their_four_usual_neighbours": {"In bonded to 1 In and 3 P": 2, "P bonded to 3 In and 1 P": 2}}, "shortest_and_longest_bonds_ang": {"In–P": [2.52, 2.69], "P–P": [2.26, 2.26], "In–In": [2.95, 2.95]}, "least_and_greatest_bond_angle_deg": [90, 128]}, "at_the_core": {"ang_from_the_core's_middle": 0.3, "clean_site's_Voronoi_volume_percent_over_the_crystal's": -3.9, "clean_site's_neighbours": {"In": 3, "P": 1}, "electron's_potential_energy_at_the_clean_site_over_the_far_atoms'_eV": -0.5, "nearest_atoms": "1 P + 3 In at 2.66–2.90 Å", "ang_off_its_site": 0.13, "host_atoms_that_moved_over_0.3_bonds": 0, "Lowdin_charge_e": 0.16, "moment_added_to_the_cell_muB": 0.0, "atoms": ["Bi 0.00 0.00 0.00", "P 0.16 -0.08 -2.65", "In 0.00 -2.78 0.45", "In -1.82 1.31 1.73", "In 2.45 0.98 1.21", "P 3.75 0.04 -0.84", "In 2.48 0.95 -2.84", "P -1.53 3.66 0.66", "P 1.31 -3.52 -1.58", "P -2.46 -3.30 -0.16", "P -4.02 0.15 1.29", "In 0.02 -2.51 -3.58", "P 1.17 -3.29 2.70", "In 0.91 4.34 0.06", "In -1.57 1.17 -4.00", "P 2.22 3.45 2.02", "In 3.65 -2.50 -1.20"]}, "in_the_perfect_crystal": {"nearest_atoms": "4 In at 2.80 Å", "ang_off_its_site": 0.01, "host_atoms_that_moved_over_0.3_bonds": 0, "Lowdin_charge_e": -0.04, "moment_added_to_the_cell_muB": 0.0, "relaxation_volume_from_the_cell's_pressure_ang3": 20.3, "atoms": ["Bi 0.00 0.00 0.00", "In -1.33 0.94 2.28", "In -1.33 0.94 -2.28", "In 2.64 0.94 0.00", "In -0.01 -2.80 0.00", "P 0.00 0.00 4.24", "P 0.00 0.00 -4.24", "P 3.68 0.00 2.12", "P 1.22 -3.47 2.12", "P 3.68 0.00 -2.13", "P 1.22 -3.47 -2.13", "P 2.45 3.48 0.00", "P -2.46 -3.47 0.00", "P -1.23 3.48 2.12", "P -1.23 3.48 -2.12", "P -3.69 0.00 2.12", "P -3.69 0.00 -2.12"]}}, "run_times": ["r²SCAN relaxation of the host alone in the dipole's cell, with a search for lower electronic states, in our DFT code (576 atoms): 54 s on one H200.", "a search of a defect's sites and shapes, with the learned potential PET-MAD, 2 runs (576 atoms): 111 to 305 s each on 16 vCPUs (AMD EPYC, Intel Xeon).", "r²SCAN relaxation of the defect in the dipole's cell, with a search for lower electronic states, in our DFT code, 19 runs (576 atoms): 50 to 190 s each on one H100.", "relaxations with a learned potential, and not DFT, 7 runs (576 atoms): 2 to 9 s each on one shared H100.", "r²SCAN relaxation of the host after the guest has left, in the dipole's cell, with a search for lower electronic states, in our DFT code (576 atoms): 66 s on one H100.", "HSE06 single point of the defect in the dipole's cell, with a search for lower electronic states, in our DFT code, 3 runs (576 atoms): 123 to 129 s each on one H100.", "HSE06 single point of the host alone in the dipole's cell, with a search for lower electronic states, in our DFT code (576 atoms): 109 s on one H200.", "r²SCAN relaxation of carriers that the clean core traps, in the dipole's cell, with a search for lower electronic states, in our DFT code, 3 runs (576 atoms): 59 to 450 s each on one H200.", "r²SCAN relaxation of carriers that the clean core traps, in the dipole's cell, with a search for lower electronic states, in our DFT code (576 atoms): 65 s on one H100.", "HSE06 single point of carriers that the clean core traps, in the dipole's cell, with a search for lower electronic states, in our DFT code, 2 runs (576 atoms): 107 to 114 s each on one H200.", "dielectric-dependent r²SCAN hybrid single point of the defect in the dipole's cell, with a search for lower electronic states, in our DFT code (576 atoms): 167 s on one H100.", "dielectric-dependent r²SCAN hybrid single point of the host alone in the dipole's cell, with a search for lower electronic states, in our DFT code (576 atoms): 151 s on one H100.", "r²SCAN relaxation of the host alone in the perfect supercell, with a search for lower electronic states, in our DFT code (576 atoms): 46 s on one H100.", "r²SCAN relaxation of the defect in the perfect supercell, with a search for lower electronic states, in our DFT code, 3 runs (576 atoms): 51 to 72 s each on one H100.", "HSE06 single point of the defect in the perfect supercell, with a search for lower electronic states, in our DFT code (576 atoms): 121 s on one H100.", "HSE06 single point of the host alone in the perfect supercell, with a search for lower electronic states, in our DFT code (576 atoms): 111 s on one H200.", "dielectric-dependent r²SCAN hybrid single point of the defect in the perfect supercell, with a search for lower electronic states, in our DFT code (576 atoms): 164 s on one H100.", "dielectric-dependent r²SCAN hybrid single point of the host alone in the perfect supercell, with a search for lower electronic states, in our DFT code (576 atoms): 148 s on one H200."]}